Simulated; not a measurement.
{"formula": "K2CuMnCl5", "space_group": "Cmc2_1", "property": "electric field gradients and quadrupole couplings", "method": {"name": "r²SCAN+U+rVV10 (U = 1.7 eV on Mn)", "program": "dft", "known_error": "In our tests on 74 crystals, none a known magnet or with a U, 83 quadrupole couplings lay typically 10% from the measured ones, but small ones can be far off, and in four salts with nearly degenerate d orbitals Fe's Mössbauer splittings were mostly 1.6 to 3 times too large."}, "notes": ["The gradients are for atoms at rest. Vzz is the tensor's principal value of largest size. A coupling is the size of eQVzz/h, for the isotope's tabulated quadrupole moment Q (Stone, IAEA, INDC(NDS)-0833, 2021). A site's number counts its element's sites in the structure's order.", "The gradients are those of the magnetic state, whose order, uneven filling of the orbitals or slight distortion can give a site a gradient or an asymmetry that the structure's symmetry forbids. Where it makes a site's atoms differ, the largest is given. An NQR line leaves out the hyperfine field of that order, which would split it.", "The remaining notes are on the crystal's structure and ground state.", "r²SCAN binds monovalent Cu in halides too weakly against divalent Cu and the metal, by 0.3 to 0.5 eV for each Cu atom in our tests against measurement. So it makes the real CuCl, CuBr and CuI unstable, and halides with less Cu too stable.", "In our tests on five chlorides and bromides, the gap in r²SCAN with a U was up to 1.5 eV too narrow.", "r²SCAN+U+rVV10 can choose the wrong magnetic order, or give one to a crystal that really has none."], "caution": "Some of these results are doubtful; see the notes after them.", "values": {"sites": {"K1": {"Vzz_1e21_V_per_m2": -1.79, "asymmetry": 0.5, "isotope": "39K", "quadrupole_coupling_size_MHz": 2.6, "highest_NQR_line_MHz": 1.35}, "K2": {"Vzz_1e21_V_per_m2": -0.74, "asymmetry": 0.94, "isotope": "39K", "quadrupole_coupling_size_MHz": 1.08, "highest_NQR_line_MHz": 0.615}, "Cu": {"Vzz_1e21_V_per_m2": 8.25, "asymmetry": 0.24, "Vzz_axis": "at 87° to its shortest bond (to Cl)", "isotope": "63Cu", "quadrupole_coupling_size_MHz": 43.9, "highest_NQR_line_MHz": 22.2}, "Mn": {"Vzz_1e21_V_per_m2": -2.35, "asymmetry": 0.89, "isotope": "55Mn", "quadrupole_coupling_size_MHz": 18.7, "highest_NQR_line_MHz": 5.04}, "Cl1": {"Vzz_1e21_V_per_m2": 5.01, "asymmetry": 0.96, "isotope": "35Cl", "quadrupole_coupling_size_MHz": 9.9, "highest_NQR_line_MHz": 5.66}, "Cl2": {"Vzz_1e21_V_per_m2": -6.2, "asymmetry": 0.72, "isotope": "35Cl", "quadrupole_coupling_size_MHz": 12.2, "highest_NQR_line_MHz": 6.63}, "Cl3": {"Vzz_1e21_V_per_m2": 3.82, "asymmetry": 0.9, "isotope": "35Cl", "quadrupole_coupling_size_MHz": 7.55, "highest_NQR_line_MHz": 4.26}, "Cl4": {"Vzz_1e21_V_per_m2": 5.95, "asymmetry": 0.42, "isotope": "35Cl", "quadrupole_coupling_size_MHz": 11.7, "highest_NQR_line_MHz": 6.04}, "Cl5": {"Vzz_1e21_V_per_m2": 7.54, "asymmetry": 0.32, "isotope": "35Cl", "quadrupole_coupling_size_MHz": 14.9, "highest_NQR_line_MHz": 7.57}}}, "structure": {"cell": {"a": 3.898, "b": 17.725, "c": 12.458}, "sites": [["K", "4a", 0, 0.1143, 0], ["K", "4a", 0, 0.1287, 0.3762], ["Cu", "4a", 0, 0.4531, 0.247], ["Mn", "4a", 0, 0.2061, 0.6748], ["Cl", "4a", 0, 0.0612, 0.6542], ["Cl", "4a", 0, 0.2907, 0.0384], ["Cl", "4a", 0, 0.3054, 0.314], ["Cl", "4a", 0, 0.345, 0.6857], ["Cl", "4a", 0, 0.5012, 0.4114]], "relaxed_in": "r²SCAN+U+rVV10 (U = 1.7 eV on Mn)", "starting_structure": "a calculated one from the Alexandria database"}, "ground_state": {"method": "r²SCAN+U+rVV10", "program": "dft", "energy_above_hull_meV_per_atom": 17, "magnetic_order": "antiferromagnetic", "kind_of_order_is_decided_in_this_method": false}, "notes_on_the_results": {"notes": ["By Löwdin's projections, Cu's d orbitals hold 9.89 electrons, and dxy + dx²−y² − (dxz + dyz)/2 − dz² is 0.00, with z along the axis of Vzz. These counts move charge from anions to cations, so they compare only between sites with like neighbours, and to about 0.03 electron. A positive imbalance makes Vzz more positive, but uneven p orbitals, which aren't counted, often outweigh it.", "Where the asymmetry is near 1, Vzz's sign and axis say little.", "The remaining notes are on the crystal's structure and ground state.", "The magnetic order is undecided, since the lowest states are too close to rank with confidence.", "The gap depends on the order: in r²SCAN+U+rVV10 and on the same k-points, another state, with a net moment of 5.0 μB per formula unit, has a gap that is 0.07 eV narrower."]}, "run_times": {"this_property": ["r²SCAN+U+rVV10 single point with electric field gradients (18 atoms, 120 k-points, spin-polarised): 89 s on 16 vCPUs (Intel Xeon).", "r²SCAN+U+rVV10 single point (18 atoms, 120 k-points, spin-polarised): 43 s on 16 vCPUs (AMD EPYC).", "Together these used 35 vCPU-minutes."]}}